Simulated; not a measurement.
{"material": "amorphous SiO₂/largely crystalline HfO₂ with an oxide layer of 75% Mg and 25% V", "family": "dipole layers between amorphous silica and largely crystalline hafnia", "design": {"dopant": "V", "codopant": "Mg", "share": 75}, "added_cations_1e14_per_cm2": {"Mg": 5.44, "V": 1.81}, "method": "Learned potentials made this structure. NEP89 quenched the two films, and PET-MAD relaxed them, and then, with every mass set to 25 u, melted the middle of the stack at 5000 K, held it at 3200 K for 4.5 ps, cooled it to 1400 K in 9 ps and then to 100 K, and relaxed it. r²SCAN at 500 eV (PAW, Γ point, dipole correction) then relaxed it for up to 12 steps, towards 0.12 eV/Å. Atoms tagged 0 stayed where the potentials put them, and those tagged 2 moved as one body. The undoped stacks' and crystalline oxides' values were calculated beforehand in the DFT code, with the same PAW files. A threshold shift is the vacuum step of a blank, which is the same stack with a layer of HfO₂, less this stack's.", "check_against_measurements": "This method missed its check: for six elements, differences between mean shifts were 0.32 V off, where 0.25 was allowed and predicting no change gives 0.44. That supports a large change's direction, and not its size. The other quantities are unchecked. No measured shift was compared for V.", "limits": "There is no silicon channel, gate metal or fixed charge, and the layer was put at the interface by hand. The potentials have no explicit long-range electrostatics. PET-MAD's energies favour large dipoles more than r²SCAN's do, so it probably exaggerates differences between layers. The slab's free faces can set its gap. The melt's height is fixed by an assumed volume for each oxide, which the added thickness mostly repeats.", "note": "This is one small glass. Its step scatters from glass to glass by 0.6 to 1.2 V, depending on the layer, so only the mean of many is a prediction. A state's shares are as the DFT code divides it among the atoms, and another division would give other shares.", "zero_of_the_shifts": "The blank only adds HfO₂ to HfO₂, which should shift nothing, yet its vacuum step lies 0.26 ± 0.05 V from that of the stack with no layer, for an unknown cause. So the zero of these shifts is unsure by about that much, and those from the blank were mostly more negative than the measured ones.", "threshold_shift_of_all_cells_V": {"mean": -0.298, "standard_error": 0.081, "cells": 127, "mean_from_the_stack_with_no_layer": -0.029}, "r2SCAN": {"vacuum_step_hafnia_less_silica_eV": -1.024, "slab_gap_eV": 2.305, "highest_filled_state_shares": {"Si": 0.0, "O": 0.94, "Hf": 0.05, "Mg": 0.0, "V": 0.0}, "lowest_empty_state_shares": {"Si": 0.0, "O": 0.25, "Hf": 0.03, "Mg": 0.0, "V": 0.71}, "threshold_shift_V": -0.808, "largest_force_left_eV_per_angstrom": 0.265, "dopants": {"Mg": {"effective_coordination_number": 3.92, "oxygen_bond_angstrom": 1.986, "share_of_its_oxygens_on_Si": 0.65, "share_of_its_oxygens_on_Hf": 0.5}, "V": {"effective_coordination_number": 3.89, "oxygen_bond_angstrom": 1.746, "share_of_its_oxygens_on_Si": 0.14, "share_of_its_oxygens_on_Hf": 0.71}}, "Si_O_Si_bridges": 40, "oxygens_on_one_Si": 16, "O_O_bonds": 0}, "structure_from_the_learned_potentials": {"cell_angstrom": [10.5, 10.5, 29.0], "elements": "Si O O O O Si O Si O O O O O O O O Si O O O O Si Si O Si Si Si Si O O O O O O O O O Si O O O Si Si O O O Si O Si Si Si Si O O Si O O O O O O O Si Si O O Si Si O Si O O Hf O O O Hf O O Hf O Hf Hf Hf O O O Hf Hf Hf O O O O O O O O O O O Hf O Hf Hf O O O Hf Hf O Hf O Hf O O O O O Hf Hf O O O O O Hf O O O O Hf Hf O Hf O O O O O O O Hf Hf O Mg Mg Mg Mg V O O Mg Mg O O O O O O O V O", "tags": "1111100110011010000000000111011101111111110010011001101101101011000000012121111111212112121212121221222211211111112122222122211122122111222212221111111111111111111", "positions_angstrom": [[2.606, 10.041, 11.341], [5.382, 4.154, 11.844], [7.423, 10.089, 12.681], [2.26, 5.602, 12.44], [4.075, 0.038, 10.623], [8.188, 0.898, 7.022], [1.486, 5.811, 5.373], [4.892, 3.178, 13.062], [10.121, 5.594, 11.886], [5.612, 6.841, 7.369], [10.018, 4.666, 8.632], [8.8, 3.55, 10.771], [10.018, 4.449, 15.215], [2.063, 1.444, 7.993], [8.828, 9.329, 10.635], [3.98, 1.221, 6.044], [5.26, 0.381, 6.615], [0.76, 6.857, 7.688], [5.217, 0.581, 8.215], [10.128, 4.132, 6.126], [8.543, 2.496, 7.348], [6.962, 6.324, 8.168], [1.515, 7.2, 6.282], [6.756, 0.891, 6.21], [4.861, 9.972, 9.324], [1.106, 5.012, 11.493], [10.01, 2.464, 10.877], [8.985, 10.15, 12.071], [9.312, 0.175, 6.047], [5.646, 1.751, 12.917], [7.494, 5.796, 11.599], [0.81, 3.352, 11.396], [3.102, 7.544, 6.496], [4.943, 6.658, 11.574], [2.494, 0.5, 12.602], [6.454, 10.276, 15.09], [6.289, 9.532, 10.025], [0.009, 5.63, 16.217], [1.537, 10.388, 10.196], [10.398, 1.743, 9.46], [6.268, 5.544, 9.457], [8.496, 4.0, 14.838], [1.259, 4.335, 6.086], [4.125, 8.691, 8.63], [1.503, 5.583, 9.999], [7.865, 5.227, 7.302], [2.407, 1.551, 6.362], [5.116, 9.03, 13.154], [8.711, 4.789, 11.854], [0.943, 5.465, 8.509], [9.067, 4.085, 7.381], [7.797, 9.18, 9.381], [9.649, 5.294, 17.561], [0.387, 9.993, 7.912], [6.57, 9.153, 13.852], [9.96, 9.702, 13.237], [1.448, 0.438, 5.666], [9.409, 1.229, 11.792], [7.416, 5.123, 15.441], [7.754, 7.709, 8.601], [8.397, 4.044, 13.236], [8.077, 10.421, 8.367], [5.963, 5.539, 11.097], [2.411, 1.664, 13.738], [0.643, 8.482, 5.729], [5.111, 9.277, 6.29], [0.287, 9.986, 6.289], [4.492, 8.036, 7.174], [2.027, 2.975, 5.629], [0.948, 0.635, 8.913], [1.867, 4.512, 7.589], [3.283, 2.926, 13.159], [8.497, 9.727, 22.089], [10.066, 7.067, 15.625], [4.616, 9.72, 23.575], [7.588, 0.429, 17.624], [9.628, 10.04, 17.87], [8.258, 3.231, 19.928], [9.604, 1.449, 18.692], [2.391, 5.297, 18.494], [1.93, 9.535, 16.271], [4.288, 7.799, 19.25], [0.663, 0.965, 23.186], [6.146, 9.666, 17.037], [7.382, 0.978, 21.806], [7.426, 8.057, 17.263], [4.206, 6.254, 17.452], [5.914, 0.973, 23.199], [5.387, 5.027, 16.106], [3.254, 6.211, 22.095], [9.695, 8.146, 18.689], [1.808, 9.713, 23.613], [9.913, 10.106, 15.967], [4.617, 6.214, 23.576], [3.415, 6.094, 20.028], [1.809, 6.21, 23.614], [3.068, 9.212, 19.998], [7.062, 6.226, 23.627], [1.812, 2.712, 23.612], [8.342, 5.976, 19.957], [4.667, 4.47, 21.611], [0.665, 7.963, 23.19], [4.663, 0.968, 21.614], [0.664, 4.463, 23.189], [2.962, 7.438, 16.133], [5.876, 9.067, 19.011], [4.62, 2.722, 23.568], [6.001, 6.596, 19.67], [7.639, 7.889, 19.282], [1.081, 8.239, 19.681], [1.632, 5.662, 16.538], [7.727, 1.289, 19.39], [3.941, 3.709, 17.614], [9.958, 4.635, 19.389], [9.91, 0.977, 21.602], [3.255, 2.381, 19.832], [9.914, 7.972, 21.606], [4.667, 7.962, 21.617], [9.867, 9.726, 23.56], [5.913, 4.473, 23.201], [8.5, 6.226, 22.095], [0.786, 10.098, 19.032], [7.385, 7.974, 21.809], [7.063, 2.724, 23.621], [7.059, 9.724, 23.618], [2.497, 1.288, 17.65], [6.517, 4.65, 19.679], [5.334, 3.558, 14.652], [2.136, 0.963, 21.798], [9.868, 6.221, 23.568], [5.856, 2.472, 19.235], [8.498, 2.727, 22.09], [3.253, 9.714, 22.096], [2.29, 7.559, 18.194], [3.487, 7.147, 12.892], [4.342, 6.41, 14.896], [9.911, 4.475, 21.605], [2.14, 7.962, 21.805], [7.384, 4.48, 21.81], [2.136, 4.462, 21.8], [8.224, 9.833, 19.96], [9.87, 2.723, 23.562], [5.916, 7.97, 23.204], [3.252, 2.714, 22.091], [0.798, 6.107, 19.654], [5.574, 0.073, 11.972], [9.816, 1.084, 14.676], [6.46, 1.726, 14.729], [0.307, 8.699, 14.719], [3.132, 0.165, 16.516], [2.673, 8.506, 11.68], [0.958, 1.922, 14.25], [1.153, 1.586, 19.154], [8.123, 7.0, 15.74], [7.317, 7.876, 14.318], [3.33, 1.008, 15.016], [4.244, 8.98, 16.722], [8.254, 2.414, 15.158], [4.865, 0.86, 17.373], [2.141, 7.808, 14.365], [1.141, 3.663, 18.887], [4.225, 2.242, 18.458], [6.463, 4.67, 17.78]]}, "structure_after_r2SCAN": {"cell_angstrom": [10.5, 10.5, 29.0], "elements": "Si O O O O Si O Si O O O O O O O O Si O O O O Si Si O Si Si Si Si O O O O O O O O O Si O O O Si Si O O O Si O Si Si Si Si O O Si O O O O O O O Si Si O O Si Si O Si O O Hf O O O Hf O O Hf O Hf Hf Hf O O O Hf Hf Hf O O O O O O O O O O O Hf O Hf Hf O O O Hf Hf O Hf O Hf O O O O O Hf Hf O O O O O Hf O O O O Hf Hf O Hf O O O O O O O Hf Hf O Mg Mg Mg Mg V O O Mg Mg O O O O O O O V O", "tags": "1111100110011010000000000111011101111111110010011001101101101011000000012121111111212112121212121221222211211111112122222122211122122111222212221111111111111111111", "positions_angstrom": [[2.656, 9.994, 11.326], [5.48, 4.141, 11.67], [7.632, 9.957, 12.702], [2.364, 5.501, 12.397], [4.114, 0.041, 10.632], [8.188, 0.898, 7.022], [1.486, 5.811, 5.373], [5.127, 3.112, 12.871], [10.208, 5.542, 11.828], [5.612, 6.841, 7.369], [10.018, 4.666, 8.632], [8.848, 3.484, 10.715], [10.374, 4.536, 14.945], [2.063, 1.444, 7.993], [8.891, 9.303, 10.561], [3.98, 1.221, 6.044], [5.26, 0.381, 6.615], [0.76, 6.857, 7.688], [5.217, 0.581, 8.215], [10.128, 4.132, 6.126], [8.543, 2.496, 7.348], [6.962, 6.324, 8.168], [1.515, 7.2, 6.282], [6.756, 0.891, 6.21], [4.861, 9.972, 9.324], [1.187, 4.942, 11.455], [10.057, 2.405, 10.876], [9.165, 10.047, 12.019], [9.312, 0.175, 6.047], [5.974, 1.749, 12.653], [7.604, 5.764, 11.584], [0.869, 3.29, 11.365], [3.102, 7.544, 6.496], [5.106, 6.692, 11.497], [2.549, 0.367, 12.649], [6.542, 10.58, 14.948], [6.311, 9.533, 10.012], [0.409, 5.67, 15.998], [1.577, 10.407, 10.199], [10.373, 1.709, 9.436], [6.342, 5.501, 9.425], [8.823, 4.089, 14.728], [1.259, 4.335, 6.086], [4.125, 8.691, 8.63], [1.557, 5.551, 9.976], [7.865, 5.227, 7.302], [2.407, 1.551, 6.362], [5.281, 9.049, 13.116], [8.81, 4.73, 11.781], [0.943, 5.465, 8.509], [9.067, 4.085, 7.381], [7.82, 9.173, 9.36], [10.048, 5.293, 17.328], [0.387, 9.993, 7.912], [6.644, 9.317, 13.9], [10.219, 9.428, 12.992], [1.448, 0.438, 5.666], [9.528, 1.162, 11.82], [7.755, 5.254, 15.218], [7.754, 7.709, 8.601], [8.569, 3.922, 13.143], [8.077, 10.421, 8.367], [6.082, 5.533, 11.042], [2.699, 1.59, 13.724], [0.643, 8.482, 5.729], [5.111, 9.277, 6.29], [0.287, 9.986, 6.289], [4.492, 8.036, 7.174], [2.027, 2.975, 5.629], [0.948, 0.635, 8.913], [1.867, 4.512, 7.589], [3.543, 2.779, 12.981], [9.094, 9.76, 21.845], [10.415, 7.098, 15.422], [5.214, 9.753, 23.331], [8.028, 0.425, 17.36], [10.026, 9.901, 17.696], [8.808, 3.245, 19.671], [10.069, 1.408, 18.363], [2.853, 5.302, 18.322], [2.458, 9.52, 16.194], [4.798, 7.859, 18.943], [1.26, 0.998, 22.942], [6.716, 9.546, 16.747], [7.979, 1.011, 21.562], [8.261, 8.255, 17.202], [4.6, 6.19, 17.234], [6.511, 1.006, 22.956], [5.707, 4.994, 15.917], [3.852, 6.244, 21.851], [10.255, 8.071, 18.626], [2.405, 9.746, 23.37], [10.326, 10.082, 15.786], [5.214, 6.247, 23.333], [3.947, 6.142, 19.79], [2.406, 6.243, 23.37], [3.626, 9.263, 19.747], [7.659, 6.259, 23.384], [2.409, 2.744, 23.369], [8.848, 5.973, 19.737], [5.264, 4.503, 21.368], [1.262, 7.996, 22.946], [5.26, 1.001, 21.37], [1.261, 4.496, 22.945], [3.363, 7.457, 15.98], [6.438, 9.045, 18.756], [5.217, 2.755, 23.325], [6.507, 6.62, 19.425], [8.15, 7.91, 19.188], [1.588, 8.244, 19.508], [2.015, 5.693, 16.358], [8.22, 1.319, 19.095], [4.517, 3.612, 17.196], [10.444, 4.63, 19.146], [10.507, 1.01, 21.358], [3.845, 2.566, 19.605], [10.511, 8.004, 21.363], [5.264, 7.995, 21.373], [10.464, 9.759, 23.316], [6.51, 4.506, 22.958], [9.097, 6.259, 21.851], [1.244, 10.072, 18.801], [7.982, 8.007, 21.565], [7.66, 2.757, 23.378], [7.656, 9.757, 23.375], [2.968, 1.339, 17.482], [7.035, 4.686, 19.45], [5.659, 3.566, 14.393], [2.733, 0.996, 21.554], [10.465, 6.254, 23.324], [6.394, 2.534, 18.95], [9.095, 2.76, 21.847], [3.85, 9.747, 21.852], [2.746, 7.538, 18.012], [3.593, 7.045, 12.782], [4.61, 6.358, 14.666], [10.508, 4.508, 21.362], [2.737, 7.994, 21.561], [7.982, 4.512, 21.567], [2.733, 4.495, 21.556], [8.756, 9.876, 19.716], [10.467, 2.756, 23.318], [6.513, 8.003, 22.96], [3.85, 2.747, 21.847], [1.306, 6.07, 19.45], [5.769, 0.011, 11.845], [10.166, 1.307, 14.917], [6.866, 1.896, 14.45], [0.657, 8.735, 14.53], [3.637, 0.176, 16.436], [2.787, 8.442, 11.573], [1.313, 1.975, 14.339], [1.528, 1.564, 18.85], [8.506, 7.043, 15.7], [7.183, 8.232, 14.938], [3.742, 0.992, 14.896], [4.748, 8.863, 16.712], [8.578, 2.544, 15.202], [5.302, 0.768, 17.304], [2.431, 7.837, 14.266], [1.592, 3.638, 18.633], [4.765, 2.258, 18.222], [6.908, 4.745, 17.548]]}, "run_times": ["melt and quench of 2 cells with the learned potential PET-MAD, 64 runs (163 atoms): 3,228 to 6,364 s each on 4 vCPUs (AMD EPYC, Intel Xeon).", "r²SCAN relaxation, 128 runs (163 atoms): 107 to 753 s each on 16 vCPUs (AMD EPYC, Intel Xeon).", "HSE06 single point, 4 runs (163 atoms): 547 to 902 s each on 16 vCPUs (AMD EPYC, Intel Xeon)."]}